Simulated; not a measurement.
{"formula": "Y3Au3Bi4", "space_group": "I-43d", "property": "orbital make-up of the electronic states", "method": {"name": "r²SCAN+rVV10, with Löwdin's projections of the states", "program": "our DFT code", "known_error": "In our tests on 61 crystals, our DFT code and VASP agreed within 0.05 eV on a centre and 1 point on a share nine times in ten, but another choice of orbitals often changes a share by 10 to 60% of itself, and typically moves a centre by 0.1 eV, or by 0.3 for an early metal's d and 0.7 for a metal's p."}, "notes": ["Our DFT code projects the states on free atoms' orbitals, made orthogonal by Löwdin's method, and our own script averages over energy, so counts and shares are approximate.", "A shell's centre is the mean energy of the middle 80% of its filled states, over all its element's atoms, and its marks are the means around their 10% and 90% points. Its count includes its share of the bonds, so a formally empty shell has one too.", "Energies are from the valence-band top, and states are counted down to −12 eV, or −17 for Y 4d, Bi 6s and Bi 6p. A shell may have gaps between its marks, so its centre is a mean and needn't be a level. Weight in a distant band can pull a mark far out, and the centre too.", "The shares of the highest filled and the lowest empty state are means over any states that are degenerate with them. Those within 0.3 eV can differ, since a flatter band nearby can outweigh that state.", "The rest of the states lies in shells that aren't named, such as most elements' outer s, or in no orbital, as between the atoms. Most metals' empty p shells aren't projected on, so their neighbours' counts and shares take in part of that weight.", "The d shell of Y is wide enough to take in part of the neighbours' states, so its weight in the filled states can be too high.", "These states are calculated without spin–orbit coupling, which would split Au 5d and Bi 6p.", "The remaining notes are on the crystal's structure and ground state.", "Without spin–orbit coupling, the gap in r²SCAN+rVV10 of a compound of Pb, Bi or Po can be far wider than the real one, as it is in PbTe and Bi₂Te₃.", "With spin–orbit coupling a gap in r²SCAN+rVV10 is usually too narrow, so it needn't be nearer the real one than the gap without."], "caution": "The crystal's structure or ground state is in some doubt; see the notes after the results.", "values": {"filled_shells": {"Y 4d": {"electrons_per_atom": 2.0, "centre_eV": -2.37, "lower_mark_eV": null, "upper_mark_eV": -0.4}, "Au 5d": {"electrons_per_atom": 9.6, "centre_eV": -5.08, "lower_mark_eV": -5.7, "upper_mark_eV": -3.9}, "Bi 6s": {"electrons_per_atom": 1.7, "centre_eV": -10.92, "lower_mark_eV": -11.9, "upper_mark_eV": -5.7}, "Bi 6p": {"electrons_per_atom": 3.7, "centre_eV": -2.65, "lower_mark_eV": -5.9, "upper_mark_eV": -0.5}}, "shares_within_0.3_eV_of_the_valence_band_top_percent": {"Bi 6p": 54, "Y 4d": 31, "Au 5d": 5, "Bi 6s": 1, "the rest": 9}, "shares_within_0.3_eV_of_the_conduction_band_bottom_percent": {"Y 4d": 41, "Bi 6p": 20, "Bi 6s": 9, "Au 5d": 6, "the rest": 25}, "shares_of_the_highest_filled_state_percent": {"Bi 6p": 50, "Y 4d": 40, "Au 5d": 3, "the rest": 7}, "shares_of_the_lowest_empty_state_percent": {"Y 4d": 35, "Bi 6p": 18, "Bi 6s": 10, "Au 5d": 6, "the rest": 31}}, "structure": {"cell": {"a": 10.061}, "sites": [["Y", "12a", 0.375, 0, 0.25], ["Au", "12b", 0.875, 0, 0.25], ["Bi", "16c", 0.0904, 0.0904, 0.0904]], "relaxed_in": "r²SCAN+rVV10", "starting_structure": "a calculated one from the Alexandria database"}, "ground_state": {"method": "r²SCAN+rVV10", "program": "our DFT code", "energy_above_hull_meV_per_atom": 0, "magnetic_order": "none"}, "notes_on_the_results": {"notes": ["Part of Y 4d lies far down, among the s bands, which pull its lower mark down to −7.7 eV, so that isn't given as a value.", "The remaining notes are on the crystal's structure and ground state.", "The ground state's band edges weren't searched for again with spin–orbit coupling, so its gap with that may be too wide."]}, "run_times": {"this_property": ["Our DFT code, r²SCAN+rVV10 single point with density of states (20 atoms, 4×4×4 k-mesh, 8×8×8 k-mesh for the density of states): 41 s on 16 vCPUs (AMD EPYC)."]}}